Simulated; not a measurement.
{"formula": "La3AlO6", "space_group": "Cmc2_1", "property": "second-order optical susceptibility", "method": {"name": "r²SCAN perturbation theory to third order, for the electrons at low frequency with the ions held", "program": "The DFT code, with our own scripts for the figures over directions", "known_error": "In our tests on 17 crystals with gaps over 1.5 eV in r²SCAN, a main entry was typically 15% from the one measured with infrared light and at worst 3 times it, in NaNO₂, and small entries were far rougher."}, "notes": ["The response has local fields but no excitons, and keeps r²SCAN's own gap, which is about 4.7 eV on its k-mesh, though a mesh can miss the band edges.", "d is half of χ⁽²⁾, in Voigt's notation with x, y and z along a, b and c. Symmetry, and Kleinman's at low frequency, gives the entries that aren't listed, and all change sign in the inverted crystal.", "A powder's d is Kurtz and Perry's root mean square over orientations, which ignores phase matching. The largest d is a size, without its sign.", "Miller's ratio is the powder's d over the cube of the mean linear susceptibility.", "The remaining notes are on the crystal's structure and ground state.", "The gap in r²SCAN is typically 20 to 30% too narrow, by our tests."], "values": {"powder_d_pm_per_V": 0.98, "largest_d_with_pump_and_harmonic_polarised_alike_pm_per_V": 1.52, "light_polarised_for_that_d": "along c", "d_pm_per_V": {"d33": -1.52, "d31": 1.26, "d32": 0.57}, "refractive_indices_for_light_polarised": {"along a": 1.981, "along b": 1.963, "along c": 1.976}, "miller_ratio_pm_per_V": 0.04}, "structure": {"cell": {"a": 9.367, "b": 11.782, "c": 5.637}, "sites": [["La", "4a", 0, 0.1062, 0], ["La", "8b", 0.1929, 0.3924, 0.0357], ["Al", "4a", 0, 0.307, 0.5763], ["O", "4a", 0, 0.2875, 0.2642], ["O", "4a", 0, 0.4487, 0.6876], ["O", "8b", 0.147, 0.2418, 0.726], ["O", "8b", 0.159, 0.0107, 0.2715]], "relaxed_in": "r²SCAN", "starting_structure": "a calculated one from the Materials Project"}, "ground_state": {"method": "r²SCAN", "program": "dft", "energy_above_hull_meV_per_atom": 23, "magnetic_order": "none"}, "run_times": {"this_property": ["r²SCAN DFPT Raman tensors and χ⁽²⁾ with their ground state (20 atoms, 12 k-points, 36-point k-mesh for the density and further k-points of its own for the field's response): 75 s on 16 vCPUs (AMD EPYC)."]}}